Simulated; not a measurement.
{"step": "Rh(CO)2* → Rh(CO)* + CO*", "covered_by": "Al(CH3)*, 6 in the cell, or 5.9 a nm²", "face": "RhAl(110)", "about": "Part of a network of reactions for the thermal atomic layer deposition of RhAl on itself. The slab was cut from the crystal at rev-vdW-DF2's lattice (a = 2.990 Å), and is 6.4 Å thick, with its lowest 50% of atoms held and Al and Rh outermost. In rev-vdW-DF2 it had the lowest surface energy of 8 endings of 5 low-index faces that aren't polar, each in its smallest cell, at chemical potentials midway between those of the film's equilibria with its two neighbouring solids. In rev-vdW-DF2's tests of this slab with Cl, CO and an adatom, a finer k-mesh than the energies' moved an energy of adsorption by up to 0.04 eV (2.3%), a wider cell (where the site was the same) by 0.009 eV (0.5%), and more held layers by 0.06 eV (3.7%), where the percentages are of those energies' mean size.", "method": "Plane-wave PAW DFT in our DFT code. rev-vdW-DF2 made the structures and vibrations, from starts that learned potentials proposed, and r²SCAN+rVV10, optB88-vdW and RPBE are single points on those structures. optB88-vdW is close kin to rev-vdW-DF2, so their agreement shows little. RPBE has no dispersion, so it binds large fragments too weakly, to the slab and to each other. A star marks what is adsorbed. Energies are electronic, with no zero-point energy unless they say so. PET-MAD ran with D3 dispersion. The slab is Al32Rh32, with its lowest 32 atoms held, in a cell of 1.01 nm² by 25 Å, with a dipole correction. Its k-mesh is 2×2 shifted for structures and 3×3 for energies, which are extrapolated from a Gaussian smearing of 0.2 eV. Each energy had a search for lower electronic states. rev-vdW-DF2's also tested for a magnet, and the other methods have spin only where it found one. In a bond or a structure the slab's atoms are marked (s) and the layer's (l), and z is from the slab's highest atom under the layer alone. Atoms count as bonded within 1.22 times the sum of their covalent radii plus 0.1 Å, and hollows of different stacking aren't told apart. Wavenumbers are with the slab held still, so by the reduced mass the stretch of a bond to one of its atoms is too low, by up to about half where that atom is much the lighter. The layer is held still too, so the stretch of a heavy atom's bond to one of its light atoms can be several times too low. The layer's copies are spectators, and whatever the equation names is added to them. Every structure has that same count, which stay whole on the slab but are arranged anew, and its energy is taken against the layer alone, as its own search arranged it, which needn't be the lowest way. What is added can squeeze the spectators into the rest of a small cell, which can cost more than on a wide face at this coverage. Only a metal atom that is added, bare or in a complex, may bond to spectators, and not if one of its ligands is their like. Any other bond to one counts as another species, and so as another step. Whether such a layer would form, or last at a process's temperature, isn't tested here. Each reactant and product is at its lowest found, in a cell of its own with the whole layer.", "the_layer_alone_in_rev-vdW-DF2": {"copies_by_their_bonds": {"Al to 2 Al and 2 Rh": 6}}, "search": "The learned potential PET-MAD began 18 scans and 40 guesses with the bonds half made, tried tops in 64 further arrangements of the spectators, and refined the lowest. DFT tried 2 of its lowest paths, and a lower one may exist. Moves between sites, of the spectators too, are taken to be faster than the step.", "known_errors": ["Against 15 barriers of small molecules on Ru, Rh, Ir and NiAl, derived from measurements (three are those of functionals that match molecular beams, one of them RPBE), the mean absolute error was 0.41 eV (46% of the mean size) in rev-vdW-DF2, 0.50 (55%) in r²SCAN+rVV10, 0.35 (39%) in optB88-vdW and 0.16 (18%) in RPBE. On average rev-vdW-DF2 put the 7 from the gas 0.56 eV (77%) too low, the 5 splittings on the surface 0.29 eV (31%) too low and the 3 recombinations 0.28 eV (22%) too high. In rev-vdW-DF2, 29 differences between them of over 0.2 eV (0.87 on average) were 58% off, and 86% had the right sign. So rev-vdW-DF2 missed our pass mark (0.2 eV and 25%, with differences under 50% off and 85% right in sign). RPBE met it. Trends between faces are barely tested. No measured case had a halogen, a precursor or a large ligand, or was on Mo or a silicide.", "In all 26 whole reactions that were checked against tabulated enthalpies (of metal halides, carbonyls and RuO₄), all four methods put the way from the gaseous precursor to the film too far uphill, by a mean 1.6 to 1.9 eV a molecule (47% to 57% of the mean size). Their spread doesn't show this error, and how it's shared among the steps is unknown.", "That check is of clean faces. Among spectators only two values were checked, water's binding among O on Ru and CO's barrier to burning among O on Rh (with 0.44 of a layer, against the measured 0.5), and the mean absolute error was 0.18 eV (20% of the mean size) in rev-vdW-DF2, 0.33 (37%) in r²SCAN+rVV10, 0.18 (21%) in optB88-vdW and 0.27 (30%) in RPBE. These are too few for a pass.", "A lower arrangement may exist. A fragment that is no step's reactant has seldom had such a start.", "Of 161 random states and tops on covered faces, a search twice as long from another seed found one lower by over 0.1 eV for 29 (18%), by 1.12 eV at most, and only a higher one for 25. It found one for 1 of the 2 that had none.", "In 14 random cases with no spin in the narrower cells, VASP's r²SCAN+rVV10 gave the saddles' heights over their two ends within 0.008 eV of this program's on average (1.0% of their mean size), and 0.04 eV at worst."], "outcome": "The top is a saddle that was converged on DFT's forces, with a negative curvature along its mode. DFT relaxations from its two sides gave the structures before and after it. Those could stop at 0.05 eV/Å, so either may be a shelf and no true minimum.", "top_above_the_reactants_eV": {"covered": {"rev-vdW-DF2": 0.5, "r²SCAN+rVV10": 0.48, "optB88-vdW": 0.6, "RPBE": 0.59, "range": "0.12 eV, 22% of their mean size (0.12 eV without RPBE)"}, "clean": {"rev-vdW-DF2": 0.65, "r²SCAN+rVV10": 0.61, "optB88-vdW": 0.63, "RPBE": 0.62}}, "top_above_the_products_eV": {"covered": {"rev-vdW-DF2": 1.18, "r²SCAN+rVV10": 1.23, "optB88-vdW": 1.19, "RPBE": 1.33, "range": "0.15 eV, 12% of their mean size (0.05 eV without RPBE)"}, "clean": {"rev-vdW-DF2": 0.29, "r²SCAN+rVV10": 0.27, "optB88-vdW": 0.32, "RPBE": 0.46}}, "reaction_energy_eV": {"covered": {"rev-vdW-DF2": -0.69, "r²SCAN+rVV10": -0.75, "optB88-vdW": -0.59, "RPBE": -0.73, "range": "0.16 eV, 23% of their mean size (0.16 eV without RPBE)", "signs": "agree"}, "clean": {"rev-vdW-DF2": 0.37, "r²SCAN+rVV10": 0.34, "optB88-vdW": 0.32, "RPBE": 0.16}}, "rise_of_the_top_from_the_clean_face_eV": {"rev-vdW-DF2": -0.21, "r²SCAN+rVV10": -0.21, "optB88-vdW": -0.17, "RPBE": 0.49, "range": "0.70 eV, 259% of their mean size (0.04 eV without RPBE)", "signs": "differ, but only by RPBE's"}, "rates": {"about": "By transition-state theory, at kT/h over the highest in free energy of the top and the two sides, with no tunnelling, diffusion or count of equivalent paths. Where two fragments meet, a constant is per site, and is to be multiplied by both coverages. The adsorbate's atoms vibrate harmonically on a rigid slab, with imaginary modes and those under 50 cm⁻¹ raised to that, which understates the entropy of what is loosely bound. They leave out the layer's own vibrations and the entropy of its arrangements.", "°C": [200, 300, 400], "forward": {"rev-vdW-DF2_zero_point_change_to_the_top_eV": -0.04, "rev-vdW-DF2_prefactor_over_the_top_at_300_°C_per_s": "4.6e+12", "log10_rate_constant_per_s": {"rev-vdW-DF2": [7.8, 8.7, 9.3], "r²SCAN+rVV10": [7.9, 8.8, 9.4], "optB88-vdW": [6.7, 7.8, 8.6], "RPBE": [6.8, 7.8, 8.6], "range": [1.2, 1.0, 0.8], "range_without_RPBE": [1.2, 1.0, 0.8]}}, "backward": {"rev-vdW-DF2_zero_point_change_to_the_top_eV": -0.05, "rev-vdW-DF2_prefactor_over_the_top_at_300_°C_per_s": "4.1e+12", "log10_rate_constant_per_s": {"rev-vdW-DF2": [0.5, 2.6, 4.1], "r²SCAN+rVV10": [-0.1, 2.2, 3.8], "optB88-vdW": [0.4, 2.6, 4.1], "RPBE": [-1.1, 1.4, 3.1], "range": [1.6, 1.2, 1.0], "range_without_RPBE": [0.6, 0.4, 0.3]}}}, "in_rev-vdW-DF2": {"apart": {"Rh(CO)2*": "Rh to 2 Al and 2 Rh; Rh to a spectator's Al (×2)", "Rh(CO)*": "Rh to 2 Al and 2 Rh; Rh to a spectator's Al (×4)", "CO*": "C to 1 Rh"}, "along_the_path": {"before": {"eV_against_the_top_on_the_structures_mesh": -0.38, "parting_Rh1–C4_Å": 1.92, "bonded": "Rh to 2 Al and 2 Rh; Rh to a spectator's Al (×3)"}, "top": {"eV_against_the_top_on_the_structures_mesh": 0.0, "parting_Rh1–C4_Å": 2.14, "bonded": "Rh to 2 Al and 2 Rh; C to 1 Al and 1 Rh; Rh to a spectator's Al (×3)"}, "after": {"eV_against_the_top_on_the_structures_mesh": -0.82, "parting_Rh1–C4_Å": 3.8, "bonded": "Rh to 2 Al and 2 Rh; C to 1 Rh; Rh to a spectator's Al (×3)"}}, "at_the_top": {"bonds_to_the_slab_Å": {"Rh1–Al(s)": [2.52, 2.55], "Rh1–Rh(s)": [2.94, 2.95], "C4–Al(s)": [2.35], "C4–Rh(s)": [2.38]}, "own_bonds_Å": {"Rh1–C2": 1.89, "C2–O3": 1.16, "Rh1–C4": 2.14, "C4–O5": 1.19}, "bader_charge_e": -2.21, "bader_charges_e": {"Rh1": -1.48, "C2": 0.86, "O3": -1.12, "C4": 0.63, "O5": -1.1}, "work_function_eV": {"the_layer_alone": 3.98, "with_it": 4.58}, "wavenumbers_cm-1": "36 65 82 92 122 150 168 192 267 339 409 428 475 1718 1955", "to_the_nearest_spectators_Å": ["Rh1–Al(l) 2.56", "Rh1–Al(l) 2.57", "Rh1–Al(l) 2.62"], "structure_Å": "Rh1 0.00 0.00 1.87; C2 0.25 0.33 3.70; O3 0.40 0.47 4.85; C4 -2.01 -0.73 1.80; O5 -2.81 -0.78 2.67; Al(s) -0.83 -1.23 -0.17; Al(s) 0.97 1.32 -0.08; Rh(s) -1.64 1.33 -0.20; Rh(s) 1.80 -1.20 -0.12; Rh(s) -3.33 -1.10 -0.14; Al(l) -0.88 2.41 1.93; Al(l) 0.89 -2.41 1.95; Al(l) 2.62 0.01 1.95"}}, "doubts": ["Some of these results are doubtful; see the notes after them."], "notes_on_the_results": {"doubts": ["On a rigid slab the saddle has no imaginary mode, so its lowest one is left out of the rates."]}, "run_times": ["a search for a fragment's layers with the learned potential PET-MAD (124 atoms): 4,062 s on 16 vCPUs (AMD EPYC).", "anneals by molecular dynamics, and relaxations with a learned potential, and not DFT (94 atoms): 53 s on one shared H100.", "relaxations with a learned potential, and not DFT (94 atoms): 2 s on one shared H100.", "rev-vdW-DF2 relaxation of a slab in our DFT code, 4 runs (94 atoms): 95 to 203 s each on 16 vCPUs (AMD EPYC).", "rev-vdW-DF2 single point on a slab in our DFT code, with a search for lower electronic states, 3 runs (94 to 99 atoms): 23 to 240 s each on 16 vCPUs (AMD EPYC).", "a search for a fragment's poses with the learned potential PET-MAD (69 atoms): 591 s on 16 vCPUs (Intel Xeon).", "a search for a step's saddles with the learned potential PET-MAD, 2 runs (69 to 99 atoms): 497 to 1,573 s each on 16 vCPUs (AMD EPYC).", "a search for a fragment's poses among spectators with the learned potential PET-MAD (99 atoms): 449 s on 16 vCPUs (Intel Xeon).", "rev-vdW-DF2 search for a saddle and its ends in our DFT code, with the learned potential PET-MAD choosing the steps (99 atoms): 373 s on 16 vCPUs (AMD EPYC).", "r²SCAN+rVV10 single point on a slab in our DFT code, with a search for lower electronic states, 2 runs (94 to 99 atoms): 149 to 248 s each on 16 vCPUs (AMD EPYC, Intel Xeon).", "optB88-vdW single point on a slab in our DFT code, with a search for lower electronic states, 2 runs (94 to 99 atoms): 48 to 67 s each on 16 vCPUs (AMD EPYC, Intel Xeon).", "RPBE single point on a slab in our DFT code, with a search for lower electronic states, 2 runs (94 to 99 atoms): 27 to 44 s each on 16 vCPUs (AMD EPYC).", "rev-vdW-DF2 force constants of an adsorbate by finite differences in our DFT code (99 atoms): 480 s on 16 vCPUs (Intel Xeon)."]}